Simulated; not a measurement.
{"step": "Al(C2H5)2* + Ti(CH3)Cl3* → Al(C2H5)2Cl* + Ti(CH3)Cl2*", "face": "γ-TiAl(110)", "about": "Part of a network of reactions for the thermal atomic layer deposition of TiAl on itself. The slab was cut from the crystal at rev-vdW-DF2's lattice (a = 2.808, c = 4.064 Å), and is 8.4 Å thick, with its lowest 57% of atoms held and Al outermost. Its indices are those of the usual four-atom cell, whose a is √2 times that one. In rev-vdW-DF2 it had the lowest surface energy, by only 1 to 3%, of 8 endings of 5 low-index faces that aren't polar, each in its smallest cell, at chemical potentials midway between those of the film's equilibria with its two neighbouring solids. In rev-vdW-DF2's tests of this slab with Cl, CO and an adatom, a finer k-mesh than the energies' moved an energy of adsorption by up to 0.02 eV (1.3%), a wider cell (where the site was the same) by 0.02 eV (1.4%), and more held layers by 0.09 eV (6.0%), where the percentages are of those energies' mean size. The film is taken to be this form of the crystal, though it may grow in another, or be amorphous. The clean slab has no moment in rev-vdW-DF2, but r²SCAN+rVV10 has a magnetic state that is 5 meV an atom lower, which isn't used.", "method": "Plane-wave PAW DFT in our DFT code. rev-vdW-DF2 made the structures and vibrations, from starts that learned potentials proposed, and r²SCAN+rVV10, optB88-vdW and RPBE are single points on those structures. optB88-vdW is close kin to rev-vdW-DF2, so their agreement shows little, and RPBE has no dispersion, so it binds large fragments too weakly. A star marks what is adsorbed. Each fragment is alone in its cell on a clean face, where a film that grows is crowded and rough. Energies are electronic, with no zero-point energy unless they say so. The slab is Al64Ti48, with its lowest 64 atoms held, in a cell of 1.83 nm² by 27.5 Å, with a dipole correction. Its k-mesh is 2×2 shifted for structures and 2×2 shifted for energies, which are extrapolated from a Gaussian smearing of 0.2 eV. Each energy had a search for lower electronic states. rev-vdW-DF2's also tested for a magnet, and the other methods have spin only where it found one. Wavenumbers are with the slab held still, so by the reduced mass the stretch of a bond to one of its atoms is too low, by up to about half where that atom is much the lighter. Reactants and products are each at their lowest found, and apart, from runs that aren't among those timed here. For a metal complex that any cycle doses, a whole silane, H2, O2, O3 and N2O, that is only among the forms in which it lands from the gas. Atoms count as bonded within 1.22 times the sum of their covalent radii plus 0.1 Å, and hollows of different stacking aren't told apart.", "search": "The learned potential PET-MAD began 18 scans and 40 guesses with the bonds half made, and refined the lowest, which it also tried at 24 other places. Another learned potential climbed from 32 copies of the lowest tops. DFT tried 4 of the lowest paths, and a lower one may exist. Moves between sites and conformers are taken to be faster than the step. One calculator jumped between all these structures, which is the likely cause of any warning on its trajectory's energy.", "known_errors": ["Against 15 barriers of small molecules on Ru, Rh, Ir and NiAl, derived from measurements (three are those of functionals that match molecular beams, one of them RPBE), the mean absolute error was 0.41 eV (46% of the mean size) in rev-vdW-DF2, 0.50 (55%) in r²SCAN+rVV10, 0.35 (39%) in optB88-vdW and 0.16 (18%) in RPBE. On average rev-vdW-DF2 put the 7 from the gas 0.56 eV (77%) too low, the 5 splittings on the surface 0.29 eV (31%) too low and the 3 recombinations 0.28 eV (22%) too high. In rev-vdW-DF2, 29 differences between them of over 0.2 eV (0.87 on average) were 58% off, and 86% had the right sign. So rev-vdW-DF2 missed our pass mark (0.2 eV and 25%, with differences under 50% off and 85% right in sign). RPBE met it. Trends between faces are barely tested. No measured case had a halogen, a precursor or a large ligand, or was on Mo or a silicide.", "In all 26 whole reactions that were checked against tabulated enthalpies (of metal halides, carbonyls and RuO₄), all four methods put the way from the gaseous precursor to the film too far uphill, by a mean 1.6 to 1.9 eV a molecule (47% to 57% of the mean size). Their spread doesn't show this error, and how it's shared among the steps is unknown.", "A random 162 steps were searched again on PET-MAD alone, about three times as hard and from another seed. In rev-vdW-DF2 its top was over 0.1 eV lower (about 14% of a typical barrier) in 24, and that much higher in 11. Only 10 of the lower ones were converged saddles that lead to the products, and those were at most 0.5 eV lower.", "As a test of the program alone, VASP made r²SCAN+rVV10 single points on the same structures for 1099 steps of smaller fragments without spin. Its barriers differed from our DFT code's by a mean 0.004 eV (0.6% of their mean size), and by at most 0.03."], "outcome": "The top is a saddle that was converged on DFT's forces, with a negative curvature along its mode. DFT relaxations from its two sides gave the structures before and after it. Those could stop at 0.05 eV/Å, so either may be a shelf and no true minimum.", "rates": {"about": "By transition-state theory, at kT/h over the highest in free energy of the top and the two sides, with no tunnelling, diffusion or count of equivalent paths. Where two fragments meet, a constant is per site, and is to be multiplied by both coverages. The adsorbate's atoms vibrate harmonically on a rigid slab, with imaginary modes and those under 50 cm⁻¹ raised to that, which understates the entropy of what is loosely bound.", "°C": [200, 300, 400], "backward": {"rev-vdW-DF2_zero_point_change_to_the_top_eV": 0.0, "rev-vdW-DF2_prefactor_over_the_top_at_300_°C_per_s": "1.9e+12", "log10_rate_constant_per_s": {"rev-vdW-DF2": [8.9, 9.5, 9.9], "r²SCAN+rVV10": [8.8, 9.4, 9.8], "optB88-vdW": [9.0, 9.5, 10.0], "RPBE": [6.4, 7.4, 8.2], "range": [2.6, 2.1, 1.8], "range_without_RPBE": [0.2, 0.1, 0.2]}}}, "in_rev-vdW-DF2": {"apart": {"Ti(CH3)Cl3*": "Ti to 4 Al and 1 Ti; C to 1 Al; Cl to 1 Al (×3)", "Al(C2H5)2Cl*": "Al to 4 Al and 1 Ti; C to 1 Al; Cl to 1 Al", "Ti(CH3)Cl2*": "Ti to 4 Al and 1 Ti; C to 1 Al; Cl to 1 Al (×2)"}, "along_the_path": {"before": {"eV_against_the_top_on_the_structures_mesh": -0.65, "parting_Ti16–Cl21_Å": 2.45, "forming_Al1–Cl21_Å": 4.6, "bonded": "Al to 3 Al and 1 Ti; C to 1 Al (×2); Ti to 4 Al and 1 Ti; Cl to 1 Al (×3)"}, "top": {"eV_against_the_top_on_the_structures_mesh": 0.0, "parting_Ti16–Cl21_Å": 3.38, "forming_Al1–Cl21_Å": 2.68, "bonded": "Al to 2 Al and 2 Ti; C to 1 Al (×2); Ti to 4 Al and 1 Ti; Cl to 1 Al (×3)"}, "after": {"eV_against_the_top_on_the_structures_mesh": -0.05, "parting_Ti16–Cl21_Å": 4.09, "forming_Al1–Cl21_Å": 2.33, "bonded": "Al to 2 Al and 2 Ti; C to 1 Al (×2); Ti to 4 Al and 1 Ti; Cl to 1 Al (×3)"}}, "at_the_top": {"bonds_to_the_slab_Å": {"Al1–Al(s)": [2.58, 2.72], "Al1–Ti(s)": [2.91, 3.29], "C9–Al(s)": [2.23], "Ti16–Ti(s)": [2.65], "Ti16–Al(s)": [2.73, 2.86, 2.92, 2.96], "C17–Al(s)": [2.18], "Cl21–Al(s)": [2.37], "Cl22–Al(s)": [2.4], "Cl23–Al(s)": [2.5]}, "own_bonds_Å": {"Al1–C2": 2.01, "C2–C5": 1.53, "Al1–C9": 2.21, "C9–C12": 1.53, "Ti16–C17": 2.27, "Al1–Cl21": 2.68, "Ti16–Cl22": 2.43, "Ti16–Cl23": 2.37}, "bader_charge_e": -2.1, "bader_charges_e": {"Al1": 1.34, "C2": -0.63, "C5": 0.03, "C9": -0.85, "C12": 0.02, "Ti16": 1.12, "C17": -0.72, "Cl21": -0.85, "Cl22": -0.76, "Cl23": -0.74}, "work_function_eV": {"clean": 4.27, "with_it": 4.3}, "d_band_centre_of_the_bonded_atoms_when_clean_eV": 1.13, "largest_move_of_a_slab_atom_Å": 0.23, "wavenumbers_cm-1": "88i 44 52 60 72 80 83 95 118 131 134 144 150 154 162 174 191 194 198 214 236 241 253 263 266 275 322 329 379 406 489 536 569 605 629 877 902 934 937 978 979 1158 1160 1188 1199 1215 1347 1354 1356 1375 1380 1385 1435 1439 1449 1456 2812 2822 2878 2900 2913 2921 2929 2933 2975 2982 2998 3004 3006", "structure_Å": "Al1 0.00 0.00 1.48; C2 -0.28 1.45 2.84; H3 0.39 2.30 2.59; H4 -1.31 1.83 2.67; C5 -0.07 1.09 4.31; H6 -0.74 0.28 4.65; H7 -0.26 1.95 4.97; H8 0.96 0.76 4.50; C9 -1.30 -1.54 2.38; H10 -1.34 -2.63 2.20; H11 -0.43 -1.47 3.07; C12 -2.58 -1.07 3.10; H13 -3.47 -1.44 2.57; H14 -2.63 -1.46 4.13; H15 -2.65 0.02 3.15; Ti16 5.55 0.95 1.45; C17 5.65 -1.16 2.30; H18 5.05 -2.08 2.38; H19 5.21 -0.52 3.10; H20 6.68 -1.39 2.58; Cl21 2.51 -0.20 2.38; Cl22 7.76 1.31 2.40; Cl23 4.82 2.99 2.43; Ti(s) 0.76 -0.57 -1.28; Ti(s) -1.46 1.03 -1.29; Al(s) 0.92 2.02 -0.10; Al(s) -1.60 -1.54 0.16; Ti(s) 5.45 1.03 -1.20; Al(s) 3.03 0.17 0.10; Al(s) 5.39 -1.45 0.15; Al(s) 7.86 1.93 0.09; Al(s) 5.55 3.55 0.11"}}, "notes": ["Al(C2H5)2* has no energy, as it relaxed to Al(C2H5)* + C2H5*.", "Whatever has over nine atoms other than H is in a wider cell than the rest. Each energy is taken against its own cell's clean slab."], "doubts": ["Some of these results are doubtful; see the notes after them."], "notes_on_the_results": {"doubts": ["Ti(CH3)Cl2* has a moment, but r²SCAN+rVV10 would make the whole slab a magnet. So that method ran without spin, and its energy includes rev-vdW-DF2's change with spin, of -0.01 eV.", "Ti(CH3)Cl2* has a moment in RPBE that differs from rev-vdW-DF2's by over 2 μB, so that energy may include the slab's own magnetism."]}, "run_times": ["a search for a fragment's poses with the learned potential PET-MAD (127 atoms): 1,967 s on 16 vCPUs (Intel Xeon).", "a search for a step's saddles with the learned potential PET-MAD (135 atoms): 6,818 s on 16 vCPUs (Intel Xeon).", "rev-vdW-DF2 search for a saddle and its ends in our DFT code, with the learned potential PET-MAD choosing the steps, 2 runs (135 atoms): 999 to 4,687 s each on 16 vCPUs (AMD EPYC, Intel Xeon).", "rev-vdW-DF2 relaxation of a slab in our DFT code (112 atoms): 58 s on 16 vCPUs (AMD EPYC).", "rev-vdW-DF2 single point on a slab in our DFT code, with a search for lower electronic states, 3 runs (112 to 135 atoms): 32 to 1,135 s each on 16 vCPUs (AMD EPYC, Intel Xeon).", "r²SCAN+rVV10 single point on a slab in our DFT code, with a search for lower electronic states, 2 runs (112 to 135 atoms): 96 to 131 s each on 16 vCPUs (AMD EPYC).", "optB88-vdW single point on a slab in our DFT code, with a search for lower electronic states, 2 runs (112 to 135 atoms): 53 to 56 s each on 16 vCPUs (AMD EPYC).", "RPBE single point on a slab in our DFT code, with a search for lower electronic states, 2 runs (112 to 135 atoms): 35 to 64 s each on 16 vCPUs (AMD EPYC).", "searches for saddles and their ends with a learned potential, and not DFT (135 atoms): 34 s on one shared H100.", "rev-vdW-DF2 force constants of an adsorbate by finite differences in our DFT code, 4 runs (135 atoms): 732 to 2,242 s each on 16 vCPUs (AMD EPYC, Intel Xeon)."]}